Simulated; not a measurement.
{"formula": "Cs2PdH2", "space_group": "Pnnm", "property": "electric field gradients and quadrupole couplings", "method": {"name": "r²SCAN+rVV10", "program": "dft", "known_error": "In our tests on 74 crystals, 83 quadrupole couplings of various elements lay typically 10% from the measured ones, and within 25% four times in five, though small ones can be far off."}, "notes": ["The gradients are for atoms at rest. Vzz is the tensor's principal value of largest size. A coupling is the size of eQVzz/h, for the isotope's tabulated quadrupole moment Q (Stone, IAEA, INDC(NDS)-0833, 2021).", "Our tests had no ²H.", "The remaining notes are on the crystal's structure and ground state.", "The gap in r²SCAN+rVV10 is typically 20 to 30% too narrow, by our tests."], "structure": {"cell": {"a": 6.09, "b": 8.265, "c": 6.064}, "sites": [["Cs", "4g", 0.4515, 0.2522, 0], ["Pd", "2a", 0, 0, 0], ["H", "4g", 0.0569, 0.8017, 0]], "relaxed_in": "r²SCAN+rVV10", "starting_structure": "a calculated one from the Alexandria database"}, "values": {"sites": {"Cs": {"Vzz_1e21_V_per_m2": 11.4, "asymmetry": 0.11, "Vzz_axis": "along b", "isotope": "133Cs", "quadrupole_coupling_size_MHz": 0.942, "highest_NQR_line_MHz": 0.202}, "Pd": {"Vzz_1e21_V_per_m2": null}, "H": {"Vzz_1e21_V_per_m2": 0.85, "asymmetry": 0.02, "isotope": "2H", "quadrupole_coupling_size_MHz": 0.059, "highest_NQR_line_MHz": 0.044}}}, "ground_state": {"method": "r²SCAN+rVV10", "program": "dft", "energy_above_hull_meV_per_atom": 26, "magnetic_order": "none"}, "notes_on_the_results": {"notes": ["In 10²¹ V/m², Vzz comes out as −30.2 (asymmetry 0.00) at Pd. That isn't given as a value, since it's what is left of large parts that cancel, on which our codes have disagreed.", "Among the atoms of Cs, Vzz lies along 2 different directions.", "The remaining notes are on the crystal's structure and ground state.", "The crystal's relaxation began in space group P2_1/c with 10 atoms in the primitive cell, and ended within 0.03 Å of the higher symmetry of space group Pnnm.", "Started from a learned potential's guess instead, DFT relaxes the crystal into another form, with space group Pnnm and 31.42 Å³ per atom, which is 5 meV per atom lower.", "The crystal lies 26 meV per atom above another structure of this formula, one built by analogy with a form of Na₂PdH₂, in space group I4/mmm."]}, "run_times": {"this_property": ["r²SCAN+rVV10 single point with electric field gradients (10 atoms, 144 k-points): 7 s on 16 vCPUs (Intel Xeon)."]}}